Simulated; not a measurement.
{"formula": "Zr4CoAg", "space_group": "P4/mmm", "property": "orbital make-up of the electronic states", "method": {"name": "r²SCAN, with Löwdin's projections of the states", "program": "our DFT code", "known_error": "In our tests on 61 crystals, our DFT code and VASP agreed within 0.05 eV on a centre and 1 point on a share nine times in ten, but another choice of orbitals often changes a share by 10 to 60% of itself, and typically moves a centre by 0.1 eV, or by 0.3 for an early metal's d and 0.7 for a metal's p."}, "notes": ["Our DFT code projects the states on free atoms' orbitals, made orthogonal by Löwdin's method, and our own script averages over energy, so counts and shares are approximate.", "A shell's centre is the mean energy of the middle 80% of its filled states, over all its element's atoms, and its marks are the means around their 10% and 90% points. Its count includes its share of the bonds, so a formally empty shell has one too.", "Energies are from the Fermi level, and states are counted down to −12 eV, or −17 for Zr 4d. A shell may have gaps between its marks, so its centre is a mean and needn't be a level. Weight in a distant band can pull a mark far out, and the centre too.", "Densities of states are of both spins, and are converged to about 5%, except beside narrow peaks and in dips. Those at the Fermi level are averaged over about 0.1 eV, so beside a steep edge they take in its tail.", "The rest of the states lies in shells that aren't named, such as most elements' outer s, or in no orbital, as between the atoms. Most metals' empty p shells aren't projected on, so their neighbours' counts and shares take in part of that weight.", "The remaining notes are on the crystal's structure and ground state.", "r²SCAN puts the magnetic metals Cr, Fe and Co too low in energy beside many of their compounds, so one that has been made can seem unstable, most of all where that element is among its competing phases.", "r²SCAN can give a metal moments that are too large, or that the real one lacks, and can choose the wrong order."], "caution": "The crystal's structure or ground state is in some doubt; see the notes after the results.", "structure": {"cell": {"a": 3.226, "c": 11.518}, "sites": [["Zr", "2g", 0, 0, 0.3267], ["Zr", "2h", 0.5, 0.5, 0.1408], ["Co", "1a", 0, 0, 0], ["Ag", "1d", 0.5, 0.5, 0.5]], "relaxed_in": "r²SCAN", "starting_structure": "a calculated one, made by putting other elements into a structure from the Materials Project or the Crystallography Open Database and relaxing it with the learned potential PET-OMat"}, "values": {"filled_shells": {"Zr 4d": {"electrons_per_atom": 3.1, "centre_eV": -1.51, "lower_mark_eV": -3.6, "upper_mark_eV": -0.4}, "Co 3d": {"electrons_per_atom": 7.8, "centre_eV": -2.28, "lower_mark_eV": -3.5, "upper_mark_eV": -1.1}, "Ag 4d": {"electrons_per_atom": 9.7, "centre_eV": -5.33, "lower_mark_eV": -5.8, "upper_mark_eV": -4.5}}, "states_at_the_fermi_level_per_eV_per_atom": 0.5, "mean_states_per_eV_per_atom_in_ranges_from_the_fermi_level": {"−1.5 to 0 eV": 1.09, "−0.3 to 0 eV": 0.66, "0 to 0.3 eV": 0.48, "0 to 1.5 eV": 0.83}, "shares_at_the_fermi_level_percent": {"Zr 4d": 64, "Co 3d": 9, "Ag 4d": 1, "the rest": 26}, "states_at_the_fermi_level_per_eV_per_atom_of_its_element": {"Zr 4d": 0.48, "Co 3d": 0.27, "Ag 4d": 0.029}}, "ground_state": {"method": "r²SCAN", "program": "our DFT code", "energy_above_hull_meV_per_atom": 4, "magnetic_order": "antiferromagnetic", "kind_of_order_is_decided_in_this_method": false}, "notes_on_the_results": {"notes": ["Within 1.5 eV of the Fermi level the density of states, per eV and atom and averaged over about 0.1 eV, is highest (1.59) at the upper end of that range. Within 1.5 eV of the Fermi level it is lowest (0.44) at +0.10 eV.", "The remaining notes are on the crystal's structure and ground state.", "The magnetic order is undecided, since the lowest states are too close to rank with confidence."]}, "run_times": {"this_property": ["Our DFT code, r²SCAN single point with density of states (12 atoms, 363 k-points, 1,200-point k-mesh for the density of states, spin-polarised): 44 s on 16 vCPUs (Intel Xeon)."]}}